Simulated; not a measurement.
{"series": "B in place of the Si on the dangling bonds in a stack of SiO₂ on strained Si₀.₇₅Ge₀.₂₅(110)", "what_changes": "the site", "about": "These values are gathered from the members' own records, and the series may have further members that aren't given here. A pair of members is compared in the methods that have both. The methods disagree on it if two put it in opposite orders, each by more than any stated margin, and it's otherwise too close to tell if one is within that margin. Signs are counted likewise. A percentage is null where the mean size is within the margin. Agreement between methods doesn't show that they're right.", "quantities": [{"quantity": "the energy that passivation takes up, in eV, with atoms exchanged with their elements and the Fermi level at mid-gap in Si₀.₇₅Ge₀.₂₅", "methods_and_checks": ["Plane-wave PAW DFT, with waves that fade out about a cutoff of 510 eV and end at 561, the one k-point (¼, ¼, ¼) and 0.01 eV of Gaussian smearing. The meta-GGA r²SCAN and the screened hybrid HSE06 each relaxed all the atoms, at a fixed lattice. The learned potential PET-MAD proposed the forms. Each defect is in its lowest held charge, and a group such as OH is whole unless a note says otherwise. A layer's band edges are calculated apart, in the same functional on a k-mesh, and lined up by the potential at its inner atoms. They are the bulk material's, and lack a thin layer's confinement, though a monolayer's are those of the lone sheet. A crystal's have r²SCAN's shift from spin–orbit coupling, which nothing else has, and a glass's lie in the tails of its bands. Against 10 measured activation energies of H₂'s reaction with dangling bonds and of the H's loss, with zero-point terms, HSE06 was 0.35 eV off on average (16% of their size). That missed our marks, but beat predicting no change between like cases. The others' mean misses were: HISS 0.36 eV (17%), r²SCAN 0.39 eV (18%). At the Si and Ge of a channel, its barriers counted from H₂ in the gas were on average 0.33 eV too low (21%), and its energies to free an H atom 0.48 eV too high (18%). Some of the measured barriers count from H₂ dissolved in the oxide, which could move that first error by 0.1 eV (6%) either way. Those are all in Si, SiGe, SiC or SiO₂, and no other material's, passivant's or step's energy was checked. r²SCAN's anharmonic X–H stretches were on average 2.6% from 12 measured ones, some of them on free surfaces. That failed our check, as it did no better between like cases than predicting no change. Against 10 measured levels of dangling bonds at Si and SiC under SiO₂, HSE06 was 0.58 eV off on average (28% of the gap). That failed our check, as it did no better between like cases than predicting no change. On Si its +1/0 levels were on average 0.31 eV too low (28%), and its 0/−1 levels 0.13 eV too high (12%). On SiC those of a C adatom over a second-layer C, which may not be the measured centre, were 2.01 eV too high (62%). Against 46 measured levels of main-group defects in bulk crystals, placed in the middle of such stacks' channels, HSE06 gave a value for 43, and was 0.13 eV off on average (7% of the gap). That missed our marks, but beat predicting no change between like cases. Against 24 measured levels of transition metals placed likewise, HSE06 was 0.18 eV off on average (13% of the gap). That passed our check. Against 9 measured levels in insulators, which are less surely assigned, HSE06 gave a value for 7, and was 0.54 eV off on average (8% of the insulator's calculated gap), mostly too low. That missed our marks, but beat predicting no change between like cases. Against 36 measured valence offsets at insulators, HSE06 was 0.73 eV off on average (36% of their size), mostly too low. That missed our marks, but beat predicting no change between like cases. HSE06's isotropic hyperfine couplings were a median of 22% from 9 measured ones. That missed our marks, but beat predicting no change between like cases."], "members": [{"member": "a dangling bond on Si, backed by three O, at H127, 4.3 Å into the amorphous SiO₂ from interface 2, strained Si₀.₇₅Ge₀.₂₅(110) under SiO₂", "note": "At mid-gap HSE06 has the charge +1 when bare, and 0 with the passivant. Bare: In r²SCAN the search found a lower electronic state for charge −1, whose energy is given without a relaxation of its own.", "HSE06": -1.68, "HISS": -1.53, "r²SCAN": -1.59}, {"member": "a dangling bond on Si, backed by three Si (a centre of the Pb family), at H124, 0.8 Å into the Si₀.₇₅Ge₀.₂₅ from interface 2, strained Si₀.₇₅Ge₀.₂₅(110) under SiO₂", "HSE06": 0.1, "HISS": 0.18, "r²SCAN": 0.11}, {"member": "a dangling bond on Si, backed by two O and one Si, at H123, 1.4 Å into the amorphous SiO₂ from interface 1, strained Si₀.₇₅Ge₀.₂₅(110) under SiO₂", "HSE06": -1.06, "HISS": -1.01, "r²SCAN": -0.91}], "agreement": {"margin": 0.05, "all methods": {"on_each_member's_sign": {"agree": 3, "disagree": 0}, "on_each_pair's_order": {"agree": 3, "disagree": 0}}, "HISS against HSE06": {"on_each_member's_sign": {"agree": 3, "disagree": 0}, "on_each_pair's_order": {"agree": 3, "disagree": 0}, "mean_difference": 0.0933, "mean_absolute_difference_as_percent_of_the_mean_size": 9.9, "mean_absolute_difference_in_changes_between_members_as_percent_of_their_mean_size": 5.6}, "r²SCAN against HSE06": {"on_each_member's_sign": {"agree": 3, "disagree": 0}, "on_each_pair's_order": {"agree": 3, "disagree": 0}, "mean_difference": 0.0833, "mean_absolute_difference_as_percent_of_the_mean_size": 8.8, "mean_absolute_difference_in_changes_between_members_as_percent_of_their_mean_size": 7.9}}}]}